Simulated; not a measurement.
{"formula": "CaGa2O4", "space_group": "Pnma", "property": "spin–orbit splittings at the band edges", "method": {"name": "r²SCAN with spin–orbit coupling", "program": "dft", "known_error": "In our tests on 11 semiconductors with no atom heavier than tellurium, r²SCAN's split-off energies were typically 5% under the measured ones (in Carrier and Wei, arXiv:cond-mat/0403409), while its gaps are usually too narrow, and its spin splittings have had only one test against measurement (Sakano et al., arXiv:1205.3005)."}, "notes": ["The bands, and so the gap, were made self-consistent with spin–orbit coupling, with no atom moved.", "The crystal has an inversion, which with time reversal keeps every level twofold, so no band's spins are split.", "Coordinates of k are in the reciprocal axes of the conventional cell.", "The remaining notes are on the crystal's structure and ground state.", "A real form can lie above another if it is made at high pressure or temperature. DFT can also misrank two forms, as r²SCAN puts rutile above anatase, and hcp Co above bcc.", "The gap in r²SCAN is typically 20 to 30% too narrow, by our tests."], "values": {"r²SCAN_gap_without_the_coupling_eV": 4.06, "r²SCAN_gap_with_the_coupling_eV": 4.06, "valence_top_at": "near k = (0.49, 0.15, 0.5)", "conduction_bottom_at": "Γ", "valence_spin_splitting_meV": 0, "valence_spin_splitting_coefficient_α_eV_Å": 0, "conduction_spin_splitting_meV": 0, "conduction_spin_splitting_coefficient_α_eV_Å": 0}, "structure": {"cell": {"a": 9.114, "b": 2.984, "c": 10.565}, "sites": [["Ca", "4c", 0.2426, 0.25, 0.1547], ["Ga", "4c", 0.0644, 0.25, 0.3884], ["Ga", "4c", 0.0822, 0.25, 0.8959], ["O", "4c", 0.0817, 0.25, 0.5722], ["O", "4c", 0.2959, 0.25, 0.8393], ["O", "4c", 0.3824, 0.25, 0.5222], ["O", "4c", 0.4733, 0.25, 0.2836]], "relaxed_in": "r²SCAN", "starting_structure": "a calculated one from the Materials Project"}, "ground_state": {"method": "r²SCAN", "program": "dft", "energy_above_hull_meV_per_atom": 8, "magnetic_order": "none"}, "notes_on_the_results": {"notes": ["Without the coupling, neither edge is a threefold level that lies clear of the other bands, so no split-off energy is given.", "The remaining notes are on the crystal's structure and ground state.", "The crystal lies 8 meV per atom above another structure of this formula, a measured one (COD 2002270) in space group Pna2_1."]}, "run_times": {"this_property": ["r²SCAN+SOC single point with band energies (28 atoms, 40 k-points, with a search for the band edges): 8.5 min on 16 vCPUs (AMD EPYC)."]}}